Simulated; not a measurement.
{"formula": "PbCdTeO6", "space_group": "P-31c", "property": "orbital make-up of the electronic states", "method": {"name": "r²SCAN, with Löwdin's projections of the states", "program": "our DFT code", "known_error": "In our tests on 61 crystals, our DFT code and VASP agreed within 0.05 eV on a centre and 1 point on a share nine times in ten, but another choice of orbitals often changes a share by 10 to 60% of itself, and typically moves a centre by 0.1 eV, or by 0.3 for an early metal's d and 0.7 for a metal's p."}, "notes": ["Our DFT code projects the states on free atoms' orbitals, made orthogonal by Löwdin's method, and our own script averages over energy, so counts and shares are approximate.", "A shell's centre is the mean energy of the middle 80% of its filled states, over all its element's atoms, and its marks are the means around their 10% and 90% points. Its count includes its share of the bonds, so a formally empty shell has one too.", "What a shell has below the lowest energy that is counted, as in the 2s bands of N, O and F, is left out, so its count can be short.", "In our tests against measurement (in arXiv:1505.05245 and arXiv:2007.11150), r²SCAN put the d states of Zn and Cd 1.6 to 3.2 eV too high.", "Energies are from the valence-band top, and states are counted down to −12 eV, or −17 for Pb 6s, Cd 4d and Te 5s. A shell may have gaps between its marks, so its centre is a mean and needn't be a level. Weight in a distant band can pull a mark far out, and the centre too.", "The shares of the highest filled and the lowest empty state are means over any states that are degenerate with them. Those within 0.3 eV can differ, since a flatter band nearby can outweigh that state.", "These states are calculated without spin–orbit coupling, which would split Pb 6p and Te 5p.", "The remaining notes are on the crystal's structure and ground state.", "The gap of an oxide of Zn, Cd, In or tetravalent Sn in r²SCAN is often half the real one."], "caution": "Some of these results are doubtful; see the notes after them.", "values": {"filled_shells": {"Pb 6s": {"electrons_per_atom": 0.9, "centre_eV": -6.91, "lower_mark_eV": -8.9, "upper_mark_eV": -5.6}, "Pb 6p": {"electrons_per_atom": 0.9, "centre_eV": -3.41, "lower_mark_eV": -5.5, "upper_mark_eV": -1.8}, "Cd 4d": {"electrons_per_atom": 9.9, "centre_eV": -5.91, "lower_mark_eV": -6.5, "upper_mark_eV": -4.3}, "Te 5s": {"electrons_per_atom": 0.7, "centre_eV": -9.34, "lower_mark_eV": -9.7, "upper_mark_eV": -7.7}, "Te 5p": {"electrons_per_atom": 1.2, "centre_eV": -4.88, "lower_mark_eV": -6.2, "upper_mark_eV": -3.3}, "O 2p": {"electrons_per_atom": 5.0, "centre_eV": -2.14, "lower_mark_eV": -5.8, "upper_mark_eV": -0.3}}, "shares_within_0.3_eV_of_the_valence_band_top_percent": {"O 2p": 96, "Cd 4d": 2, "the rest": 2}, "shares_within_0.3_eV_of_the_conduction_band_bottom_percent": {"O 2p": 25, "Pb 6s": 21, "Te 5s": 10, "the rest": 43}, "shares_of_the_highest_filled_state_percent": {"O 2p": 95, "Cd 4d": 3, "the rest": 2}, "shares_of_the_lowest_empty_state_percent": {"Pb 6s": 21, "O 2p": 20, "Te 5s": 10, "the rest": 48}}, "structure": {"cell": {"a": 5.428, "c": 9.458}, "sites": [["Pb", "2c", "1/3", "2/3", 0.25], ["Cd", "2b", 0, 0, 0], ["Te", "2d", "2/3", "1/3", 0.25], ["O", "12i", 0.0327, 0.3771, 0.6346]], "relaxed_in": "r²SCAN", "starting_structure": "a calculated one from the Alexandria database"}, "ground_state": {"method": "r²SCAN", "program": "our DFT code", "energy_above_hull_meV_per_atom": 20, "magnetic_order": "none"}, "notes_on_the_results": {"notes": ["The rest of the states lies in shells that aren't named, such as most elements' outer s, or in no orbital, as between the atoms. At the conduction-band bottom it is so large that the named shells are a poor description. Most metals' empty p shells aren't projected on, so their neighbours' counts and shares take in part of that weight."]}, "run_times": {"this_property": ["Our DFT code, r²SCAN single point with density of states (18 atoms, 108 k-points, 864-point k-mesh for the density of states): 20 s on 16 vCPUs (Intel Xeon)."]}}